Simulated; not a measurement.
{"property": "adsorption energy", "adsorbate": "N2H4", "adsorbate_name": "hydrazine", "adsorbate_formula": "H4N2", "surface": "Ru(0001), with a full layer of H in fcc hollows", "series": ["Adsorption of N2H4 on Ru(0001), changing how the surface is ended"], "definition": "The energy of the slab with one adsorbate, less those of the relaxed clean slab and the free adsorbate, so that a negative one means binding. It has no zero-point, thermal or spin–orbit term.", "method": "Plane-wave PAW DFT, with a dipole correction and Gaussian smearing of 0.2 eV, extrapolated to none. r²SCAN+rVV10 relaxed the slabs at a cutoff of 570 eV with a shifted 2×2 mesh, and their energies are single points with a shifted 3×3 mesh. rev-vdW-DF2, vdW-DF2 and RPBE each relaxed the lowest structure and its references again, with no search of its own (so a looser form may be lower in it) and with the slab scaled to its own lattice, at 510 eV (570 for vdW-DF2). The free adsorbate is in a box, at Γ with 0.01 eV of smearing. The DFT code's cutoffs are the middle of a smooth edge, and its single points have its search for lower electronic states. The slab's runs have no spin.", "slab": "The slab was cut from the bulk crystal, with 4 atomic layers. The lowest 2 are held at the bulk's places. Its cell has 64 Ru and 16 H, and one adsorbate on one side, which is 0.99 per nm².", "search": "The learned potential PET-MAD with D3 and another learned potential proposed poses from 208 starts and 48 further moves. DFT took a few steps in 10 trials, and went on to relax 4. The search was for the whole molecule, and didn't look for its reactions, whose products may lie much lower. Starts were put in contact, so a barrier may lie between the gas and a structure here.", "known_errors": "This sort of face wasn't checked against measurements. On others r²SCAN+rVV10 mostly bound small adsorbates too strongly, with mean errors of 23% for atoms, radicals and CO on bare metals, 31% for other molecules there and 41% on bare conducting compounds. Against the RPA on its own structures, on Cu, Ru, Mo and TiN, r²SCAN+rVV10 bound molecules more strongly by 0.42 eV on average (44%, in 38 cases), and atoms and radicals by 0.45 eV (12%, in 17). rev-vdW-DF2 did so by 21% and 13%. In 70 random cases, two searches that were at least as thorough as this one differed by over 0.05 eV in five (by up to 1.2 eV, or about 50%), and in a sixth only one of them found a minimum with the molecule whole. So a lower structure is missed in a few per cent or more. In 25 cases, 1.3 to 2 times the area moved the energy by 0.02 eV on average (1%), and 0.19 at most. On ten metallic faces two more held layers moved CO's and O's energies by 0.06 eV on average (2%), and by 0.13 at most.", "adsorption_energy_eV": {"r²SCAN+rVV10": -0.69, "rev-vdW-DF2": -0.59, "vdW-DF2": -0.4, "RPBE": 0.02}, "agreement": "The functionals disagree on the sign, which is negative only in r²SCAN+rVV10, rev-vdW-DF2 and vdW-DF2. They span 0.71 eV, or 103% of r²SCAN+rVV10's value.", "in_r²SCAN+rVV10": {"geometry": {"about": "A bond here is a distance within 0.4 Å of the sum of two covalent radii, or 0.3 Å with H.", "binding": "1 of its N is bonded to 1 Ru of the surface.", "bonds_to_the_surface": {"adsorbate N (which had bonds to 2 H and 1 N) to surface Ru (which had 3 H among its neighbours)": {"ang": [2.34], "bond_index_ICOBI": [0.28]}}, "height_of_its_lowest_N_over_the_outermost_Ru_ang": 2.45, "its_most_changed_bonds_free_and_adsorbed_ang": {"N–H": [[1.011, 1.02], [1.011, 1.017], [1.015, 1.02], [1.015, 1.017]], "N–N": [[1.434, 1.439]]}, "angles_free_and_adsorbed_deg": {"at its bonded N": [[107.2, 107.5, 111.8], [106.3, 107.0, 107.0]]}, "largest_move_in_the_slab_but_for_H_ang": {"Ru": 0.11}, "shortest_distance_to_its_periodic_images_ang": 8.01}, "parts_of_the_energy_eV": {"straining_the_slab": 0.23, "straining_the_adsorbate": 0.15, "joining_the_two_in_those_shapes": -1.07}, "rVV10's_term_within_the_whole_eV": -0.27, "bader_charges_e": {"net_on_the_adsorbate's_atoms": 0.2, "at_its_closest_bonds_before_and_after": {"adsorbate N (which had bonds to 2 H and 1 N)": [-0.69, -0.7], "surface Ru (which had 3 H among its neighbours)": [0.21, 0.33]}}, "dipole_of_the_free_adsorbate_debye": 1.91, "work_function_clean_and_covered_eV": [5.08, 4.49], "d_band_centre_of_the_clean_site_from_the_fermi_level_eV": {"Ru": -1.82}, "vibrations": {"about": "Harmonic and unscaled. The slab is fixed. Modes against the surface are rough, and those under 100 cm⁻¹ aren't listed.", "free_per_cm": [3555, 3549, 3451, 3439, 1686, 1671, 1332, 1302, 1119, 990, 799, 427], "adsorbed_per_cm": [3513, 3468, 3428, 3392, 1671, 1618, 1482, 1218, 1143, 1089, 946, 564, 351, 259, 189, 160, 115], "change_of_zero_point_energy_on_adsorption_eV": 0.08}, "other_relaxed_structures": [{"binding": "1 of its N is bonded to 1 Ru of the surface.", "closest_bonds": ["adsorbate N (which had bonds to 2 H and 1 N) to surface Ru (which had 3 H among its neighbours), 2.38 Å"], "energy_from_the_same_zero_eV": -0.59}], "structure": {"about": "In Å, from the slab's nearest atom, with z along the outward normal.", "cell_ang": [[10.788, 0.0, 0.0], [-5.394, 9.343, 0.0], [0.0, 0.0, 24.0]], "adsorbate": ["N 2.51 1.47 2.26", "N 1.50 0.87 1.44", "H 3.39 1.05 1.96", "H 2.58 2.44 1.95", "H 0.61 1.30 1.71", "H 1.43 -0.11 1.71"], "nearest_atoms_of_the_slab": ["H 0.00 0.00 0.00", "H 1.56 2.64 -0.02", "H 3.05 0.04 -0.02", "Ru 1.55 0.90 -0.90", "H 4.23 2.45 0.03", "H -1.11 2.44 0.04", "H 1.55 -2.18 0.04", "H 2.91 4.80 0.03", "H 5.61 0.12 0.03", "Ru 2.91 3.25 -1.01", "Ru 4.27 0.90 -1.01", "Ru -1.16 0.90 -1.01", "Ru 0.20 -1.45 -1.01", "Ru 0.19 3.25 -1.01", "Ru 2.91 -1.45 -1.01", "H -2.50 0.13 0.02", "H -1.14 -2.23 0.03", "H 0.19 4.80 0.02", "H 4.25 -2.22 0.03"]}}, "as_the_other_functionals_relaxed_it": {"rev-vdW-DF2": {"lattice_longer_by_percent": 0.5, "bond_from_its_N_to_Ru_ang": 2.37}, "vdW-DF2": {"lattice_longer_by_percent": 3.6, "bond_from_its_N_to_Ru_ang": 2.53}, "RPBE": {"lattice_longer_by_percent": 1.4, "bond_from_its_N_to_Ru_ang": 2.57}}, "orbital_levels_from_the_vacuum_eV": {"about": "An empty level within 1.2 eV of the vacuum is left out.", "r²SCAN+rVV10": {"free_adsorbate": {"highest_filled": -6.03}}}, "runs_below": "They are those on the slab with its adsorbate, and any that ran out of memory. The references' had like inputs, and are left out with their warnings. The first steps were stopped after six on purpose, which the DFT code can call a failure.", "run_times": ["relaxations with a learned potential, and not DFT (86 atoms): 25 s on one shared H100.", "search for poses with the learned potential PET-MAD-S 1.6.0 and D3 (86 atoms): 747 s on 16 vCPUs (AMD EPYC).", "r²SCAN+rVV10 first steps from several poses in the DFT code, 3 runs (86 atoms): 321 to 1,015 s each on 8 vCPUs (AMD EPYC).", "r²SCAN+rVV10 relaxation, 2 runs (86 atoms): 335 to 473 s each on 8 vCPUs (Intel Xeon).", "r²SCAN+rVV10 forces at displaced structures, for vibrations, in the DFT code (86 atoms): 2,582 s on 8 vCPUs (AMD EPYC).", "r²SCAN+rVV10 single point, 2 runs (86 atoms): 406 to 857 s each on 8 vCPUs (AMD EPYC).", "rev-vdW-DF2 relaxation (86 atoms): 115 s on 8 vCPUs (AMD EPYC).", "rev-vdW-DF2 single point (86 atoms): 99 s on 8 vCPUs (AMD EPYC).", "vdW-DF2 relaxation (86 atoms): 151 s on 8 vCPUs (AMD EPYC).", "vdW-DF2 single point (86 atoms): 98 s on 8 vCPUs (AMD EPYC).", "RPBE relaxation (86 atoms): 126 s on 8 vCPUs (AMD EPYC).", "RPBE single point (86 atoms): 112 s on 8 vCPUs (AMD EPYC)."]}